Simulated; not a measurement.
{"formula": "BaCr10O15", "space_group": "Cmce", "property": "refractive index and optical absorption", "method": {"name": "r²SCAN+U by independent particles, moved to HSE06's gap, without excitons, local fields, phonons or spin–orbit coupling", "program": "dft", "known_error": "We have no test on magnets, and in our tests on 54 other crystals with direct gaps over 1.2 eV, it missed the refractive index measured below the gap by 3% on average."}, "notes": ["HSE06 can hold up moments and open a false gap in a compound that is really a metal, as many with one d electron or a mixed valence are.", "The onsets share the error of HSE06's gap. In our tests on 44 magnetic insulators of 3d metals, HSE06 missed the measured gap, mostly an edge of absorption, by 0.7 eV on average, and was usually too wide.", "The remaining notes are on the crystal's structure and ground state.", "In our tests on oxides, the gap in r²SCAN with a U missed measured ones by 0.5 eV on average, and was about as often too wide as too narrow.", "r²SCAN+U can choose the wrong magnetic order, or give one to a crystal that really has none."], "caution": "Some of these results are doubtful; see the notes after them.", "structure": {"cell": {"a": 11.528, "b": 10.146, "c": 9.447}, "sites": [["Ba", "4a", 0, 0, 0], ["Cr", "8f", 0, 0.1826, 0.3651], ["Cr", "16g", 0.1265, 0.0838, 0.6422], ["Cr", "16g", 0.2453, 0.1642, 0.1167], ["O", "4b", 0.5, 0, 0], ["O", "8d", 0.2553, 0, 0], ["O", "8e", 0.25, 0.3164, 0.25], ["O", "8f", 0, 0.1473, 0.7577], ["O", "16g", 0.1295, 0.2367, 0.5037], ["O", "16g", 0.1308, 0.091, 0.2577]], "relaxed_in": "r²SCAN+U (U = 1 eV on Cr)", "starting_structure": "a measured one from the Crystallography Open Database"}, "values": {"refractive_index_at_long_wavelengths": 3.18, "electronic_permittivity": 10.1, "refractive_index_at_589_nm": 1.6, "refractive_index_at_589_nm_by_polarisation": {"along a": 1.83, "along b": 1.28, "along c": 1.66}, "birefringence_at_long_wavelengths": 0.929, "birefringence_at_589_nm": 0.916, "abbe_number": null, "onset_of_direct_absorption_at_1_per_μm_eV": 0.94, "onset_above_band_gap_eV": 0.07, "onset_of_direct_absorption_at_10_per_μm_eV": 1.1, "direct_absorption_at_589_nm_per_μm": 7.2, "efficiency_of_an_ideal_solar_cell_0.5_μm_thick_by_direct_absorption_percent": 27.2}, "ground_state": {"method": "r²SCAN+U", "program": "dft", "energy_above_hull_meV_per_atom": 39, "magnetic_order": "antiferromagnetic"}, "notes_on_the_results": {"notes": ["Every transition is moved up by 0.56 eV, which makes the least direct gap 0.86 eV, as in HSE06. That is also its band gap.", "The transition across r²SCAN+U's least direct gap is forbidden or nearly so: its Kane energy 2|p|²/m is under 0.01 eV. No transition at that point up to 3.0 eV higher has a mean Kane energy of 1 eV.", "The polarisations' onsets lie close together: their spread, from where one reaches 1 per μm to where all do, is 0.04 eV.", "Up to 8 eV, the mean ε₂, smoothed by 0.1 eV, has peaks of 24 at 1.3 eV and 6.1 at 6.7 eV.", "Light of 589 nm lies above the direct gap, so the index there is the real part of a complex one, which we haven't tested and which can change fast with the wavelength. The mean index rises by 0.6907 from 656 to 486 nm, for an Abbe number of 0.9, which doesn't count, since the crystal absorbs at or near those wavelengths.", "Sunlight (AM1.5G) offers 52.1 mA/cm² above the band gap of 0.86 eV, of which a film 500 nm thick on a mirror, with no reflection at its front, absorbs 51.1. With only the radiative loss of a perfect absorber with that gap, a film's efficiency would be 27.2%. That is as uncertain as the absorption near the edge.", "The shift exceeds the gap that it corrects, so the strength of the absorption near the edge is uncertain. Where that absorption is strong, the index is uncertain too, even at long wavelengths. In a magnet one shift for all transitions is crude, and those within an ion's own shell, which colour many such crystals, are missing. Its magnetic order, with its orbitals, has less symmetry than the given structure, and so adds to any difference between polarisations. Domains, or warmth, would average that part out.", "The order of its spins splits polarisations that the given structure makes alike, so the spread of the onsets is unsure, and the birefringence may owe something to that order.", "The remaining notes are on the crystal's structure and ground state.", "The lowest calculated mixture of competing phases rests on the fitted energy of Cr, with which that metal's compounds are usually off by 0.1 eV for each of its atoms, and seldom by over 0.3. Alloys and other metal-rich compounds of Cr are left out in r²SCAN+U, and one of them might lower the mixture.", "In its magnetic order, a distortion strains the crystal by up to 0.4% and shifts atoms by up to 0.06 Å, which is averaged out in the structure that is given."]}, "run_times": {"this_property": ["HSE06 single point, 2 runs (104 atoms, 4 k-points, spin-polarised): 66 to 77 s each on 32 vCPUs (AMD EPYC).", "PBEsol+U single point, 6 runs (104 atoms, 4 k-points, spin-polarised): 16 to 62 s each on 16 vCPUs (AMD EPYC), summing to 3.4 min.", "PBEsol+U search for the lowest filling of the orbitals (104 atoms, 4 k-points, spin-polarised, light settings): 14 min on 16 vCPUs (AMD EPYC).", "r²SCAN+U single point with independent-particle optics (104 atoms, 96 k-points, 48-point k-mesh for the optics, 960 bands, k·p interpolation between the k-points, spin-polarised): 8.8 min on 32 vCPUs (AMD EPYC).", "r²SCAN+U single point with independent-particle optics (104 atoms, 96 k-points, 1 k-point for the optics, 335 empty bands, spin-polarised): 2.2 h on 32 vCPUs (AMD EPYC).", "Together these used 80 vCPU-hours."]}}